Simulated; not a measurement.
{"formula": "LaAlF6", "space_group": "Fm-3m", "property": "Bader charges", "method": {"name": "r²SCAN, with Bader's analysis of the density", "program": "our DFT code", "known_error": "In our tests on over 100 crystals, our DFT code's and VASP's mean charges of an element differed by 0.01 e in the median, and by about 0.3 e at most, in perchlorates, where our DFT code's match a calculation with all the electrons."}, "notes": ["A Bader charge is not an oxidation state: in a salt it's usually smaller, and in an alloy it also counts how the atoms share the space.", "Our own script averages the atoms' charges, and gives any maximum of the density on a bond between two like atoms of a non-metal or metalloid to those atoms.", "The remaining notes are on the crystal's structure and ground state.", "The gap of a halide in r²SCAN is typically 25 to 35% too narrow, by our tests."], "structure": {"cell": {"a": 8.28}, "sites": [["La", "4a", 0, 0, 0], ["Al", "4b", 0.5, 0.5, 0.5], ["F", "24e", 0.2817, 0, 0]], "relaxed_in": "r²SCAN", "starting_structure": "a calculated one from the Alexandria database"}, "values": {"mean_charges_e": {"La": 2.43, "Al": 2.65, "F": -0.85}, "mean_basin_volumes_Å3": {"La": 19.7, "Al": 3.0, "F": 16.7}}, "ground_state": {"method": "r²SCAN", "program": "our DFT code", "energy_above_hull_meV_per_atom": 88, "magnetic_order": "none"}, "notes_on_the_results": {"notes": ["The basins leave out 13% of the cell, where the density is under 0.001 electrons per bohr³."]}, "run_times": {"this_property": ["Our DFT code, r²SCAN single point with Bader charges (8 atoms, 7×7×7 k-mesh): 6 s on 4 vCPUs (AMD EPYC)."]}}